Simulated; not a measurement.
{"title": "On YF₃(010), one Y atom takes 2 H in exchange for the surface's halide", "sort": "ligand exchange", "process": "A model of a step in thermal atomic layer etching. Materials and reagents are varied systematically, so this pair needn't be a known or workable etch.", "surface": "YF₃(010). The reacting atom is one of the top Y atoms, chosen for its low coordination. It starts with 8 F as neighbours, of which no F is terminal.", "notation": "Each energy is that of its equation's right side less the left, so it's negative where energy is released. What isn't in square brackets is a gas.", "series": [{"series": "On fluorides and fluorinated surfaces, a metal atom takes 2 H in exchange for the surface's halide", "what_changes": "the surface", "here": "YF₃(010)"}, {"series": "On YF₃(010), one Y atom takes 2 of an anionic ligand in exchange for the surface's halide", "what_changes": "the ligand", "here": "H"}, {"series": "On YF₃(010), one Y atom takes one H after another", "what_changes": "their number", "here": 2}], "method": {"slab": "The slab was cut from the crystal, at r²SCAN+rVV10's lattice, as a stoichiometric and nonpolar one whose ending the learned potential PET-MAD chose. Both its sides were relaxed in r²SCAN+rVV10 before its lowest atoms were held. For this record DFT relaxed all but the 36 held atoms of the slab's 144 (Y₃₆F₁₀₈), in a periodic cell of 13.02 by 13.46 Å at 71° (1.66 nm²) that is 30 Å high.", "dft": "Plane-wave PAW DFT in our DFT code, with a cutoff of 570 eV (around which the plane waves fade out), the Γ point alone, Gaussian smearing of 0.02 eV and a dipole correction. Each gas is one molecule in a box, at the same cutoff. Structures were converged on r²SCAN+rVV10's own forces, to 0.03 eV/Å unless a doubt says otherwise, by our optimiser, in which a learned potential only chooses the next point. Each energy is then a single point with a search for lower electronic states, magnetic ones included. The values in HSE06-D3(BJ), rev-vdW-DF2, RPBE and ωB97M-V are such single points on r²SCAN+rVV10's structures, and not those methods' own minima or saddles. RPBE has no dispersion term, so can put a state that dispersion binds, as it does a large adsorbed molecule, far too high.", "search": "Each changed surface was searched with the potential PET-MAD-S 1.6, learned from r²SCAN without spin, with D3(BJ) added, in 144 to 480 relaxations from random starts, short hot dynamics, ligands placed anew and hops of anions. Only forms in which every ligand is whole and bonded to the reacting atom, and no other metal atom has moved by over 1.6 Å, were counted. Those counts include a deeper search, from new starts and with more moves of anions, for the surface with 2 H on its Y atom and 2 F fewer and the surface without its Y atom and 3 F. The vacancy was also searched without the limit on moves, which gained 0.1 eV at most. Molecules' shapes and spins were searched with the learned potential OrbMol-v2. DFT relaxed the lowest one or few of each, and its own lowest is given. A lower form may exist.", "crystal": "The bulk crystal is YF₃ in the space group Pnma, relaxed in r²SCAN+rVV10, with a 4×3×5 mesh of k-points."}, "known_errors": ["This sort missed our check against the temperatures at which chlorosilanes and TiCl₄ begin to etch fluoride powders, which tests only an order. Over 17 cases, the energy of an atom's whole removal from one flat face in r²SCAN+rVV10 put 28 of 38 like pairs (74%) in the measured order, where the mark was 75% and chance gives 50%. Those cases rest on seven slabs, and no other ligand or sort of surface was tested.", "A search with twice the effort and another seed led DFT to a form of one of the changed surfaces over 0.1 eV lower in 11 of 46 repeated cases (by up to 1.33 eV). Those repeats were made without any deeper search. On halides, slabs with 1.5 to 2.1 times the atoms changed 12 cases' energies by 0.076 eV on average (2.1% of their mean size), and by at most 0.22. VASP, on the same structures and where it found the same total moments, changed 26 cases' energies by 0.035 eV on average (1.3% of their mean size), and by at most 0.18. A finer k-mesh changed 24 cases' energies by 0.007 eV on average (0.2% of their mean size), and by at most 0.08.", "With two or more ligands on the atom, one search alone can miss a far lower form. ", "Molecules and crystals passed our check of the changes between like cases, against measured or tabulated enthalpies, which include the vibrations that these energies lack. r²SCAN+rVV10's mean errors, with their shares of the enthalpies' mean size, were 0.17 eV (5%) for 19 sublimations of halides, 0.10 eV (9%) for 13 gaseous dimers and adducts, 0.31 eV (33%) for 9 gas reactions that each exchange two to four F for Cl (half of it from InF₃ alone) and 0.33 eV (35%) for 4 reactions that form gaseous acetylacetonates. In the first two groups its values mostly lie above the enthalpies. On r²SCAN+rVV10's structures the four shares were 4, 8, 50 and 52% in HSE06-D3(BJ); 11, 10, 39 and 46% in rev-vdW-DF2; 43, 42, 41 and 53% in RPBE; 4, 5, 35 and 24% in ωB97M-V.", "Energies are electronic ones, extrapolated to no smearing, with no zero-point, thermal or entropy terms and no spin–orbit coupling. They hold for this slab and coverage, and the slab's size wasn't varied for this case.", "These are differences between minima. No barrier was calculated, nor any decomposition of the ligands, and each gas is the one written molecule, though some would condense or form larger ones."], "values": [{"quantity": "energy to take up the last ligand from its acid", "definition": "[the surface with 1 H on its Y atom and 1 F fewer] + H₂ → [the surface with 2 H on its Y atom and 2 F fewer] + HF", "eV": {"r²SCAN+rVV10": 2.46, "HSE06-D3(BJ)": 2.07, "rev-vdW-DF2": 2.22, "RPBE": 1.81, "ωB97M-V": 2.36}, "agreement": "The 4 methods with dispersion agree on the sign, and span 0.39 eV, or 16% of r²SCAN+rVV10's value. RPBE, without dispersion, has the same sign as r²SCAN+rVV10."}, {"quantity": "energy for the atom to leave with its ligands", "definition": "[the surface with 2 H on its Y atom and 2 F fewer] → [the surface without its Y atom and 3 F] + YH₂F", "eV": {"r²SCAN+rVV10": 6.5, "HSE06-D3(BJ)": 6.2, "rev-vdW-DF2": 5.82, "RPBE": 4.16, "ωB97M-V": 6.55}, "agreement": "The 4 methods with dispersion agree on the sign, and span 0.73 eV, or 11% of r²SCAN+rVV10's value. RPBE, without dispersion, has the same sign as r²SCAN+rVV10."}, {"quantity": "energy for the atom to leave as its plain halide", "definition": "[the starting surface] → [the surface without its Y atom and 3 F] + YF₃", "eV": {"r²SCAN+rVV10": 6.57, "HSE06-D3(BJ)": 5.97, "rev-vdW-DF2": 5.6, "RPBE": 3.51, "ωB97M-V": 6.66}, "agreement": "The 4 methods with dispersion agree on the sign, and span 1.06 eV, or 16% of r²SCAN+rVV10's value. RPBE, without dispersion, has the same sign as r²SCAN+rVV10."}, {"quantity": "energy of the whole removal from this site", "definition": "[the starting surface] + 2 H₂ → [the surface without its Y atom and 3 F] + YH₂F + 2 HF", "eV": {"r²SCAN+rVV10": 11.45, "HSE06-D3(BJ)": 10.53, "rev-vdW-DF2": 10.43, "RPBE": 8.16, "ωB97M-V": 11.32}, "agreement": "The 4 methods with dispersion agree on the sign, and span 1.02 eV, or 9% of r²SCAN+rVV10's value. RPBE, without dispersion, has the same sign as r²SCAN+rVV10."}, {"quantity": "energy of the whole removal from the bulk crystal", "definition": "[one Y atom's share of the bulk crystal] + 2 H₂ → YH₂F + 2 HF", "eV": {"r²SCAN+rVV10": 9.7, "HSE06-D3(BJ)": 9.06, "rev-vdW-DF2": 8.95, "RPBE": 7.27, "ωB97M-V": 9.48}, "agreement": "The 4 methods with dispersion agree on the sign, and span 0.75 eV, or 8% of r²SCAN+rVV10's value. RPBE, without dispersion, has the same sign as r²SCAN+rVV10."}, {"quantity": "energy to take up the last ligand from another reagent", "definition": "[the surface with 1 H on its Y atom and 1 F fewer] + SiH₄ → [the surface with 2 H on its Y atom and 2 F fewer] + SiH₃F", "eV": {"r²SCAN+rVV10": 1.3, "HSE06-D3(BJ)": 1.07, "rev-vdW-DF2": 1.12, "RPBE": 0.84, "ωB97M-V": 1.26}, "agreement": "The 4 methods with dispersion agree on the sign, and span 0.23 eV, or 18% of r²SCAN+rVV10's value. RPBE, without dispersion, has the same sign as r²SCAN+rVV10."}, {"quantity": "energy of the whole removal from this site by that reagent", "definition": "[the starting surface] + 2 SiH₄ → [the surface without its Y atom and 3 F] + YH₂F + 2 SiH₃F", "eV": {"r²SCAN+rVV10": 9.14, "HSE06-D3(BJ)": 8.53, "rev-vdW-DF2": 8.23, "RPBE": 6.22, "ωB97M-V": 9.11}, "agreement": "The 4 methods with dispersion agree on the sign, and span 0.91 eV, or 10% of r²SCAN+rVV10's value. RPBE, without dispersion, has the same sign as r²SCAN+rVV10."}], "notes": ["In the search for the surface with 2 H on its Y atom and 2 F fewer, the learned potential met a form 1.03 eV below its own lowest, in which a ligand broke up or bonded to another atom than a metal's, and which DFT didn't calculate. That potential is unreliable where electrons pass to such a metal: it put a hydride on ZrF₄ 2.2 eV lower with its H moved to an F, which in r²SCAN+rVV10 is 2.7 eV higher.", "With 2 H, a form with a ligand on a neighbouring atom may lie lower.", "With 2 H, 2 H lie under the surface, and no way there was calculated. So that state's energy isn't that of binding on top."], "states": {"about": "All of these are r²SCAN+rVV10's, unless a key names another method. An atom's number is its place in the cell, and a bonded neighbour is any atom within about 1.3 times the sum of the covalent radii. A slab's gap and edges are those of the whole thin slab at its k-points, surface states and underside included, so they aren't the material's own. Where a molecule has no bound empty level, its LUMO is a state of its box. The dipole is the whole cell's, and is positive where its positive end is on top. Numbers differ from state to state. Positions are those of the reacting atom, its ligands and their bonded neighbours, or of the atoms around a vacancy, with the vacuum along +z.", "each": [{"state": "the starting surface", "formula": "Y₃₆F₁₀₈", "bonded_neighbours_Å": {"Y27": "8 F at 2.22 to 2.46"}, "bonds_that_tie_it_to_the_surface_Å": {"Y27": [2.22, 2.22, 2.26, 2.27, 2.28, 2.32, 2.39, 2.46]}, "bader_charges_e": {"Y27": 2.43}, "gap_eV": {"r²SCAN+rVV10": 7.86, "HSE06-D3(BJ)": 9.2}, "band_edges_from_the_vacuum_eV": {"r²SCAN+rVV10": {"highest_filled": -9.48, "lowest_empty": -1.62}, "HSE06-D3(BJ)": {"highest_filled": -10.58, "lowest_empty": -1.39}}, "dipole_e_Å": 0.01, "positions_Å": "Y27 10.50 5.57 14.11; F57 12.57 6.51 14.15; F61 10.30 7.43 12.80; F67 8.23 6.51 14.16; F95 11.31 3.32 14.16; F101 11.38 5.33 11.98; F102 9.23 4.24 12.80; F124 10.25 7.39 15.37; F128 9.29 4.20 15.37"}, {"state": "the surface with 1 H on its Y atom and 1 F fewer", "formula": "Y₃₆HF₁₀₇", "other_starts_relaxed_by_dft_lie_higher_by_eV": [0.02, 0.09], "bonded_neighbours_Å": {"Y27": "H144 2.21, F124 2.22, F102 2.25, F57 2.28, F61 2.29, F101 2.31, F95 2.37, F67 2.46"}, "bonds_that_tie_it_to_the_surface_Å": {"Y27": [2.22, 2.25, 2.28, 2.29, 2.31, 2.37, 2.46]}, "ligands'_bonds_to_metal_atoms_Å": ["H: H144–Y27 2.21, H144–Y28 2.20"], "rise_from_its_starting_place_Å": -0.01, "bader_charges_e": {"Y27": 2.37, "H144": -0.67}, "gap_eV": {"r²SCAN+rVV10": 5.43, "HSE06-D3(BJ)": 6.25}, "dipole_e_Å": -0.01}, {"state": "the surface with 2 H on its Y atom and 2 F fewer", "formula": "Y₃₆H₂F₁₀₆", "other_starts_relaxed_by_dft_lie_higher_by_eV": [0.04, 0.05, 0.13], "bonded_neighbours_Å": {"Y27": "H144 2.20, H143 2.27, F126 2.21, F122 2.24, F61 2.26, F57 2.28, F95 2.37, F67 2.46"}, "bonds_that_tie_it_to_the_surface_Å": {"Y27": [2.21, 2.24, 2.26, 2.28, 2.37, 2.46]}, "ligands'_bonds_to_metal_atoms_Å": ["H: H143–Y12 2.26, H143–Y26 2.28, H143–Y27 2.27", "H: H144–Y27 2.20, H144–Y28 2.25, H144–Y30 2.26"], "rise_from_its_starting_place_Å": -0.07, "bader_charges_e": {"Y27": 2.33, "H143": -0.65, "H144": -0.65, "sum over the ligands": -1.31}, "gap_eV": {"r²SCAN+rVV10": 5.83, "HSE06-D3(BJ)": 6.63}, "band_edges_from_the_vacuum_eV": {"r²SCAN+rVV10": {"highest_filled": -7.44, "lowest_empty": -1.61}, "HSE06-D3(BJ)": {"highest_filled": -8.01, "lowest_empty": -1.38}}, "dipole_e_Å": 0.0, "positions_Å": "Y12 11.15 7.19 10.68; Y26 12.71 4.02 10.69; Y27 10.50 5.56 14.04; Y28 9.04 2.41 14.08; Y30 8.42 4.03 10.70; F57 12.58 6.50 14.10; F61 10.31 7.42 12.77; F67 8.24 6.51 14.12; F95 11.30 3.33 14.12; F122 10.27 7.38 15.33; F126 9.27 4.23 15.31; H143 11.32 5.32 11.94; H144 9.29 4.22 12.78"}, {"state": "H₂", "formula": "H₂", "bonded_neighbours_Å": {"H1": "H2 0.74"}, "bader_charges_e": {"H1": 0.0, "H2": 0.0}}, {"state": "HF", "formula": "HF", "bonded_neighbours_Å": {"H1": "F2 0.92"}, "bader_charges_e": {"H1": 0.72, "F2": -0.72}}, {"state": "the surface without its Y atom and 3 F", "formula": "Y₃₅F₁₀₅", "other_starts_relaxed_by_dft_lie_higher_by_eV": [0.08, 0.15], "bonded_neighbours_Å": {"F100": "Y27 2.15, Y29 2.22", "F60": "Y11 2.14, Y12 2.28", "F99": "Y12 2.16, Y26 2.18", "F124": "Y11 2.20, Y30 2.24", "F93": "Y25 2.17, Y27 2.21", "Y27": "F100 2.15, F96 2.20, F93 2.21, F103 2.22, F107 2.28, F125 2.28, F102 2.41", "Y11": "F60 2.14, F124 2.20, F70 2.23, F121 2.24, F64 2.25, F66 2.28, F57 2.48", "F56": "Y8 2.17, Y34 2.24"}, "gap_eV": {"r²SCAN+rVV10": 7.24, "HSE06-D3(BJ)": 8.47}, "dipole_e_Å": 0.33, "positions_Å": "Y11 9.01 8.77 13.99; Y27 9.16 2.35 14.03; F56 13.67 7.05 15.16; F60 10.40 7.58 12.88; F93 11.24 2.96 14.44; F99 11.41 5.34 11.85; F100 9.31 4.11 12.81; F124 8.19 6.81 14.54"}, {"state": "YH₂F", "formula": "YH₂F", "bonded_neighbours_Å": {"Y1": "F4 1.96, H3 1.98, H2 1.98"}, "bader_charges_e": {"Y1": 2.1, "H2": -0.68, "H3": -0.68, "F4": -0.75}, "homo_lumo_gap_eV": {"r²SCAN+rVV10": 3.65, "HSE06-D3(BJ)": 4.12}, "positions_Å": "Y1 8.48 7.79 8.35; H2 8.76 6.51 6.86; H3 6.63 7.93 9.03; F4 9.36 9.52 8.09"}, {"state": "YF₃", "formula": "YF₃", "bonded_neighbours_Å": {"Y1": "F2 1.99, F4 1.99, F3 1.99"}, "bader_charges_e": {"Y1": 2.32, "F4": -0.77}}, {"state": "SiH₄", "formula": "SiH₄", "bonded_neighbours_Å": {"Si1": "H2 1.48, H4 1.48, H3 1.48, H5 1.48"}, "bader_charges_e": {"Si1": 2.77, "H5": -0.69}}, {"state": "SiH₃F", "formula": "SiH₃F", "bonded_neighbours_Å": {"Si1": "H3 1.48, H2 1.48, H4 1.48, F5 1.60"}, "bader_charges_e": {"Si1": 2.96, "H4": -0.7, "F5": -0.87}}]}, "run_times": ["r²SCAN+rVV10 relaxation in our DFT code, with the learned potential PET-MAD choosing the steps, 14 runs (140 to 144 atoms): 48 to 233 s each on 16 vCPUs (AMD EPYC, Intel Xeon).", "r²SCAN+rVV10 single point in our DFT code, with a search for lower electronic states, 14 runs (140 to 144 atoms): 97 to 291 s each on 16 vCPUs (AMD EPYC, Intel Xeon).", "search for low forms with the learned potential PET-MAD and D3(BJ), 7 runs (140 to 144 atoms): 1,617 to 5,103 s each on 16 vCPUs (AMD EPYC, Intel Xeon).", "search for low forms with the learned potential PET-MAD and D3(BJ) (144 atoms): 2,673 s on 32 vCPUs (AMD EPYC).", "rev-vdW-DF2 single point in our DFT code, with a search for lower electronic states, 5 runs (140 to 144 atoms): 47 to 133 s each on 16 vCPUs (AMD EPYC, Intel Xeon).", "RPBE single point in our DFT code, with a search for lower electronic states, 5 runs (140 to 144 atoms): 35 to 286 s each on 16 vCPUs (AMD EPYC, Intel Xeon).", "HSE06-D3(BJ) single point in our DFT code, with a search for lower electronic states, 2 runs (140 to 144 atoms): 19 to 22 s each on one H200.", "ωB97M-V single point in our DFT code, with a search for lower electronic states, 2 runs (140 to 144 atoms): 54 s each on one H200.", "HSE06-D3(BJ) single point in our DFT code, with a search for lower electronic states, 3 runs (140 to 144 atoms): 21 to 26 s each on one H100.", "ωB97M-V single point in our DFT code, with a search for lower electronic states, 3 runs (140 to 144 atoms): 56 to 85 s each on one H100.", "search for a molecule's low forms with the learned potential OrbMol-v2, 6 runs (2 to 5 atoms): 12 to 16 s each on 8 vCPUs (AMD EPYC, Intel Xeon).", "r²SCAN+rVV10 relaxation of a molecule in our DFT code, with the learned potential OrbMol-v2 choosing the steps, 6 runs (2 to 5 atoms): 10 to 51 s each on 16 vCPUs (AMD EPYC, Intel Xeon).", "r²SCAN+rVV10 single point of a molecule in our DFT code, with a search for lower electronic states, 6 runs (2 to 5 atoms): 32 to 162 s each on 8 vCPUs (AMD EPYC, Intel Xeon).", "rev-vdW-DF2 single point of a molecule in our DFT code, with a search for lower electronic states, 6 runs (2 to 5 atoms): 16 to 47 s each on 8 vCPUs (AMD EPYC).", "RPBE single point of a molecule in our DFT code, with a search for lower electronic states, 6 runs (2 to 5 atoms): 8 to 28 s each on 8 vCPUs (AMD EPYC).", "HSE06-D3(BJ) single point of a molecule in our DFT code, with a search for lower electronic states, 6 runs (2 to 5 atoms): 19 to 58 s each on 8 vCPUs (AMD EPYC).", "ωB97M-V single point of a molecule in our DFT code, with a search for lower electronic states, 6 runs (2 to 5 atoms): 66 to 215 s each on 8 vCPUs (AMD EPYC).", "r²SCAN+rVV10 single point of the bulk crystal in our DFT code, with a search for lower electronic states (16 atoms): 11 s on 16 vCPUs (AMD EPYC).", "rev-vdW-DF2 single point of the bulk crystal in our DFT code, with a search for lower electronic states (16 atoms): 7 s on 16 vCPUs (AMD EPYC).", "RPBE single point of the bulk crystal in our DFT code, with a search for lower electronic states (16 atoms): 6 s on 16 vCPUs (AMD EPYC).", "HSE06-D3(BJ) single point of the bulk crystal in our DFT code, with a search for lower electronic states (16 atoms): 19 s on one H100.", "ωB97M-V single point of the bulk crystal in our DFT code, with a search for lower electronic states (16 atoms): 21 s on one H100."]}